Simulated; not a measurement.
{"reaction": "ZnBr2 + H2O → ZnBr(OH) + HBr", "what": "Exchange of Br in zinc dibromide with H2O, in the gas", "ligands": {"OH": "hydroxo"}, "about": "Each species is calculated as one uncharged molecule in vacuum, in its lowest form found, whatever its form in a real solid, liquid or vapour. Molecules are chosen to fill series, and some have never been made.", "series": ["Exchange of Br in MBr2 with H2O, in the gas", "Exchange of X in ZnX2 with H2O, in the gas", "Exchange of Br in ZnBr2 with a co-reactant, in the gas"], "method": {"program": "The DFT code, in Gaussian basis sets, with all electrons and scalar relativity (X2C).", "structures": "Shapes, conformers and spins were searched with the learned potential OrbMol-v2. The lowest few of each spin were then relaxed in PBE0-D3(BJ), which also gave the harmonic vibrations. That used x2c-TZVPPall on C and H, and the energies' basis on other atoms.", "energies": "Single points on those structures, each with a search for lower electronic states, in x2c-TZVPPall (quadruple zeta from K on) with added diffuse functions, and with no counterpoise correction. Open shells are unrestricted, and so is a singlet where that lowers it. Each species has the spin that is lowest in ωB97M-V, which is the main method. ωB97M(2) is a double hybrid.", "CCSD(T)": "On restricted Hartree–Fock orbitals, in x2c-TZVPPall, plus MP2's change on going to x2c-QZVPPall with added diffuse functions. Hf to Hg instead have cc-pwCVTZ-PP and cc-pwCVQZ-PP, with core potentials. The valence is correlated, with any shells just under it, and the rest is frozen. It isn't extrapolated to a complete basis.", "thermal_terms": "An ideal gas at 1 bar, of rigid rotors with PBE0-D3(BJ)'s unscaled harmonic vibrations. The entropy of modes under about 100 cm⁻¹ is damped by Grimme's formula. Only one conformer counts, so entropies and free energies of floppy molecules are rough. All the methods share these terms, and the spin–orbit shift.", "charges_and_bond_orders": "Intrinsic charges and spin populations come from the DFT code's own form of intrinsic atomic orbitals, and bond orders are Wiberg–Mayer indices in similar orbitals.", "spin_orbit_coupling": "Only degenerate radicals' first-order lowering is counted, from their PBE0 orbitals, or for a free atom from the DFT code's built-in PBE atom."}, "check_against_measurements": "This reaction counts as unchecked, as the check had too few cases like it. On 30 measured exchange enthalpies (nearly all the mean, per ligand, of replacing all of a centre's halides, methyls or hydrides with HF or water), ωB97M-V is off by a mean of 5 kJ/mol (11%), and passes the marks that were set beforehand.", "check_of_the_search": "Of 139 random reactions that were searched again, with 2.5 times the effort and other random starts, 0 of 263 species and 2 of 32 saddles came out over 4 kJ/mol lower. The largest fall in a barrier was 41 kJ/mol (13%). The reaction enthalpies moved by a mean of 0.1 kJ/mol (0.04%). That leaves out 1 whose repeat hadn't ended.", "products_less_reactants": {"enthalpy_at_298_K_kJ_per_mol": {"ωB97M-V": 102.0, "PBE0-D3(BJ)": 106.7, "r²SCAN-D4": 98.5, "ωB97M(2)": 102.2, "CCSD(T)": 99.8}, "agreement": "The 5 values agree on its sign. They span 8 kJ/mol, or 8% of ωB97M-V's.", "its_parts_kJ_per_mol": {"ωB97M-V electronic energy": 112.8, "spin–orbit shift": 0.0, "PBE0-D3(BJ) zero-point energy": -9.8, "heating to 298 K": -1.1}, "PBE0-D3(BJ)_entropy_at_298_K_J_per_mol_K": 14, "ωB97M-V_Gibbs_energy_at_1_bar_kJ_per_mol": {"298 K": 98, "500 K": 94, "700 K": 90}, "D3(BJ)_dispersion's_part_of_PBE0's_value_kJ_per_mol": 1.4}, "barrier": {"path": "One step, in the reactant's spin, in which one molecule of the co-reactant binds to the centre, and passes a hydrogen to the leaving ligand's donor atom. No other mechanism was searched, and one may be faster. Any complex of the two reactants isn't calculated here. Where a Lewis acid meets a base such as NH3 or H2O, the barrier from their complex can be higher by 100 kJ/mol or more.", "search": "It's the lowest found in 16 tries with the learned potential OrbMol-v2, refined in ωB97M-V. It was followed downhill to both sides in ωB97M-V too. ", "check_against_measurements": "This kind of step is unchecked, as the check had no such case. A check on 9 measured activation energies (of β-hydride elimination from alkyls of B, Al and Ga, and of the decay of SiH4, Si2H6 and GeH4) missed its marks, as only 5 gave a saddle in PBE0. With ωB97M-V added for such saddles, 9 of the same cases give one, and ωB97M-V is off by a mean of 10 kJ/mol (6.3%), and most on Si2H6, whose saddle lies under its products. Its changes between like molecules are 83% off, and too few are clear for a verdict.", "notes": ["PBE0-D3(BJ) gave no saddle here that could be followed down to both sides, so for this barrier the structures and vibrations of the saddle and the reactants are ωB97M-V's.", "In enthalpy the saddle lies below the separate products, so parting those takes more than this barrier."], "from_the_separate_reactants_to_the_saddle_without_tunnelling": {"enthalpy_at_298_K_kJ_per_mol": {"ωB97M-V": 73.2, "PBE0-D3(BJ)": 70.5, "r²SCAN-D4": 60.3, "ωB97M(2)": 74.1, "CCSD(T)": 68.7}, "agreement": "The 5 values agree on its sign. They span 14 kJ/mol, or 19% of ωB97M-V's.", "its_parts_kJ_per_mol": {"ωB97M-V electronic energy": 84.5, "spin–orbit shift": 0.0, "ωB97M-V zero-point energy": -6.4, "heating to 298 K": -4.9}, "ωB97M-V_entropy_at_298_K_J_per_mol_K": -113, "ωB97M-V_Gibbs_energy_at_1_bar_kJ_per_mol": {"298 K": 107, "500 K": 130, "700 K": 153}, "D3(BJ)_dispersion's_part_of_PBE0's_value_kJ_per_mol": -5.6}, "saddle_in_ωB97M-V_with_PBE0's_charges_and_orders": {"imaginary_wavenumber_cm⁻¹": 232, "breaking": [{"bond": "O–H", "length_Å": 1.603, "order": 0.18}, {"bond": "Zn–Br", "length_Å": 2.792, "order": 0.12}], "forming": [{"bond": "Br–H", "length_Å": 1.493, "order": 0.77}, {"bond": "Zn–O", "length_Å": 1.819, "order": 0.38}], "moving_hydrogen's_intrinsic_charge_e": 0.23, "centre's_intrinsic_charge_e": 1.35, "atoms_Å": "Zn 0.000 0.000 0.000; Br -2.748 -0.221 0.441; Br 0.872 -0.779 -1.873; O -0.285 0.737 1.638; H -1.850 0.482 1.404; H 0.275 1.434 1.983"}}, "rates": {"method": "Transition-state theory for this one path, with no tunnelling or recrossing, for a free precursor molecule in 100 Pa of the co-reactant. It's capped where the step or its reverse would outrun the collisions of hard spheres 5 Å across. Where the two bind by over about 90 kJ/mol, most of the precursor can be held as their complex, and reacts more slowly than this. It's the forward rate alone, in the high-pressure limit, so a small molecule at a reactor's pressure can be far slower, and a surface far faster. The rates aren't checked against measurements, and an error of 10 kJ/mol changes one 8-fold at 300 °C. The methods share their entropies, whose error can be tenfold too, and isn't in the spread.", "200 °C": {"log10_of_the_rate_per_s": {"ωB97M-V": -4.0, "PBE0-D3(BJ)": -4.2, "r²SCAN-D4": -3.3, "ωB97M(2)": -4.1, "CCSD(T)": -3.5}, "spread_across_methods_in_powers_of_ten": 0.9, "in_ωB97M-V": {"set_by": "the saddle", "ΔH_kJ_per_mol": 73, "log10_of_the_prefactor_of_exp(−ΔH/RT)_per_s": 4.0}}, "300 °C": {"log10_of_the_rate_per_s": {"ωB97M-V": -2.6, "PBE0-D3(BJ)": -2.3, "r²SCAN-D4": -1.4, "ωB97M(2)": -2.6, "CCSD(T)": -2.1}, "spread_across_methods_in_powers_of_ten": 1.2, "in_ωB97M-V": {"set_by": "the saddle", "ΔH_kJ_per_mol": 74, "log10_of_the_prefactor_of_exp(−ΔH/RT)_per_s": 4.2}}, "400 °C": {"log10_of_the_rate_per_s": {"ωB97M-V": -1.5, "PBE0-D3(BJ)": -1.3, "r²SCAN-D4": -0.5, "ωB97M(2)": -1.6, "CCSD(T)": -1.1}, "spread_across_methods_in_powers_of_ten": 1.1, "in_ωB97M-V": {"set_by": "the saddle", "ΔH_kJ_per_mol": 74, "log10_of_the_prefactor_of_exp(−ΔH/RT)_per_s": 4.3}}}, "species": [{"species": "ZnBr2", "name": "zinc dibromide", "formula": "Br2Zn", "spin": "singlet", "starts_relaxed": {"by the learned potential": 8, "by DFT, until clearly higher": 3}, "in_PBE0-D3(BJ)": {"bonds_to_the_centre": [{"ligand": "Br", "count": 2, "distances_Å": {"Zn–Br": 2.203}, "bond_order": 0.55, "relaxed_force_constant_N_per_m": 229, "ligand's_intrinsic_charge_e": -0.63}], "angles_degrees": {"Br–Zn–Br": [180]}, "centre's_charge_e": {"intrinsic": 1.27, "Bader": 0.97}, "dipole_moment_D": 0.0, "highest_filled_level_eV": -8.56, "orbital_gap_eV": 6.74, "zero_point_energy_kJ_per_mol": 4.8, "entropy_at_298_K_J_per_mol_K": 295, "strongest_harmonic_infrared_bands_[cm⁻¹,km/mol]": [[406, 55]], "atoms_Å": "Zn 0.000 0.000 0.000; Br -1.886 0.388 1.071; Br 1.885 -0.388 -1.071"}}, {"species": "H2O", "name": "water", "formula": "H2O", "smiles": "O", "spin": "singlet"}, {"species": "ZnBr(OH)", "name": "bromo(hydroxo)zinc", "formula": "HBrOZn", "spin": "singlet", "starts_relaxed": {"by the learned potential": 24, "by DFT, until clearly higher": 3}, "in_PBE0-D3(BJ)": {"bonds_to_the_centre": [{"ligand": "Br", "count": 1, "distances_Å": {"Zn–Br": 2.197}, "bond_order": 0.57, "relaxed_force_constant_N_per_m": 232, "ligand's_intrinsic_charge_e": -0.63}, {"ligand": "OH", "count": 1, "distances_Å": {"Zn–O": 1.759}, "bond_order": 0.49, "relaxed_force_constant_N_per_m": 370, "ligand's_intrinsic_charge_e": -0.72}], "angles_degrees": {"Br–Zn–O": [176]}, "centre's_charge_e": {"intrinsic": 1.35, "Bader": 1.1}, "dipole_moment_D": 1.43, "highest_filled_level_eV": -8.4, "orbital_gap_eV": 6.89, "zero_point_energy_kJ_per_mol": 35.8, "entropy_at_298_K_J_per_mol_K": 299, "strongest_harmonic_infrared_bands_[cm⁻¹,km/mol]": [[127, 15], [307, 7], [706, 112], [793, 44], [3920, 74]], "atoms_Å": "Zn 0.000 0.000 0.000; Br -0.889 -0.597 -1.918; O 0.802 0.409 1.511; H 0.322 1.018 2.073"}}, {"species": "HBr", "name": "hydrogen bromide", "formula": "HBr", "smiles": "Br", "spin": "singlet"}], "run_times": ["search over shapes, conformers and spins, with the learned potential OrbMol-v2, 4 runs (2 to 4 atoms): 10 to 14 s each on 4 vCPUs (AMD EPYC, Intel Xeon).", "PBE0-D3(BJ) relaxations and vibrations, in the DFT code, 4 runs (2 to 4 atoms): 6 to 164 s each on 4 vCPUs (AMD EPYC).", "single points in four functionals, with PBE0's charges and bond orders, in the DFT code, 7 runs (2 to 6 atoms): 9 to 114 s each on 4 vCPUs (AMD EPYC).", "CCSD(T) in a triple-zeta basis, and MP2 in a quadruple-zeta one, in the DFT code, 4 runs (3 to 6 atoms): 13 to 76 s each on 8 vCPUs (AMD EPYC).", "CCSD(T) in a triple-zeta basis, and MP2 in a quadruple-zeta one, in the DFT code, 3 runs (2 to 3 atoms): 3 to 4 s each on 4 vCPUs (AMD EPYC).", "search for the saddle point, with the learned potential OrbMol-v2 (6 atoms): 98 s on 4 vCPUs (AMD EPYC).", "PBE0-D3(BJ) saddle search and vibrations, in the DFT code (6 atoms): 572 s on 4 vCPUs (AMD EPYC).", "ωB97M-V saddle search, relaxations and vibrations, in the DFT code (6 atoms): 660 s on 8 vCPUs (AMD EPYC)."]}